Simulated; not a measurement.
{"material": "amorphous Be₀.₉Ti₀.₁O₁.₁ on Ge", "family": "amorphous insulators on silicon, germanium and other cubic channels", "design": {"channel": "Ge", "host": "Be", "guest": "Ti", "share": 0.1, "nitrogen": 0}, "what": "one cell of amorphous Be₀.₉Ti₀.₁O₁.₁", "formula": "Be61Ti7O75", "method": "Quenched from the melt with the learned potential PET-MAD, which also gave the vibrations, and relaxed with its cell in r²SCAN (our DFT code). The gap with vibrations is from one snapshot, so its difference from the gap at rest is noisy. A gap is at Γ. It passes over one filled level for every 20 anions, and up to as many empty ones that are spread over fewer than ten atoms. The optical permittivity is from r²SCAN in VASP.", "check_against_measurements": {"summary": "This method failed its check, against internal photoemission from one group on 12 channels and photoemission from seven groups on silicon. Between channels, a change in the insulator's conduction edge over the channel's valence edge was 0.68 eV off (root mean square), where 0.5 was allowed and predicting no change gives 0.70. A change of insulator was 0.69 eV off for electrons, against 0.64, and 0.87 for holes, against 0.92. Without silica, both were about twice as far off as predicting no change. Against internal photoemission, the conduction edges of insulators other than silica lay 0.5 eV too low on silicon, on average, and 0.5 eV too high on germanium. Barriers for holes were 0.7 eV too high on average, and Al₂O₃'s and HfO₂'s on silicon 0.9 to 2.3 eV too high. Nine of the alloy channels weren't compared, SiGe among them. The channel's gap, which the barrier for electrons subtracts, is unchecked, as are the density, the permittivity and the bonds.", "properties": {}}, "caveats": ["By our own rule, a cell is partly crystallised if its cations' strongest Bragg peak is over half a perfect crystal's. Glassy ones have 0.15 to 0.4 of it, and some lie between.", "The hybrid's gaps of these glasses can miss those of real films by about 2 eV either way. Silica's is 9.9 eV against a measured 8.9 (Afanas'ev and Stesmans, 2000)."], "quench_ps": 15.0, "partly_crystallised": false, "density_g_cm3": 2.579, "optical_permittivity_zz": 3.04, "gap_ev": {"r2scan": 3.42, "hse06": 4.749, "dielectric_dependent_pbe0": 6.36, "dielectric_dependent_pbe0_with_vibrations": 6.084}, "cations": {"Be": {"anions_around": 3.525, "median_bond_angstrom": 1.601}, "Ti": {"anions_around": 5.143, "median_bond_angstrom": 1.9}}, "largest_force_left_ev_angstrom": 0.034, "structure_from_learned_potential": {"lattice_angstrom": [[11.044, 0.0, 0.0], [0.0, 11.044, 0.0], [0.0, 0.0, 11.044]], "sites_fractional": [["O", 0.0689, 0.5351, 0.5578], ["O", 0.1579, 0.3881, 0.6854], ["O", 0.0794, 0.9387, 0.6708], ["Be", 0.5875, 0.0399, 0.5219], ["O", 0.0, 0.0368, 0.2262], ["O", 0.0838, 0.8417, 0.1449], ["Be", 0.7612, 0.9112, 0.4545], ["O", 0.047, 0.0284, 0.9003], ["O", 0.618, 0.7136, 0.6304], ["Be", 0.552, 0.7304, 0.7698], ["O", 0.8234, 0.0537, 0.9901], ["O", 0.1792, 0.6137, 0.1557], ["O", 0.2639, 0.0162, 0.1842], ["Be", 0.0116, 0.9905, 0.3866], ["O", 0.2099, 0.6751, 0.3914], ["O", 0.0403, 0.7531, 0.5139], ["Be", 0.9945, 0.7426, 0.8589], ["Be", 0.6532, 0.0766, 0.3116], ["Be", 0.1006, 0.5851, 0.429], ["O", 0.3378, 0.2247, 0.6789], ["O", 0.89, 0.9047, 0.3797], ["Be", 0.1369, 0.7915, 0.4246], ["Be", 0.0271, 0.5666, 0.2055], ["Be", 0.7958, 0.0175, 0.6769], ["Be", 0.2995, 0.4152, 0.4495], ["O", 0.985, 0.4719, 0.1046], ["O", 0.2774, 0.459, 0.3132], ["O", 0.4029, 0.7453, 0.5407], ["Be", 0.5794, 0.952, 0.7351], ["Be", 0.3784, 0.1572, 0.5671], ["Be", 0.1874, 0.753, 0.1136], ["O", 0.6712, 0.6264, 0.2799], ["Be", 0.2809, 0.3638, 0.9422], ["O", 0.1041, 0.1687, 0.7081], ["Be", 0.1392, 0.9536, 0.2217], ["Be", 0.8385, 0.3867, 0.5674], ["Ti", 0.6836, 0.6484, 0.4485], ["Be", 0.3567, 0.6503, 0.6401], ["O", 0.5453, 0.9384, 0.6028], ["Be", 0.6966, 0.5024, 0.9534], ["Be", 0.8572, 0.4279, 0.0766], ["O", 0.1423, 0.4168, 0.9742], ["O", 0.8263, 0.6433, 0.544], ["Be", 0.8196, 0.3388, 0.8407], ["O", 0.478, 0.2314, 0.8781], ["O", 0.3138, 0.8084, 0.0789], ["Be", 0.3776, 0.1476, 0.928], ["Be", 0.0791, 0.3878, 0.5663], ["Be", 0.5301, 0.2596, 0.4724], ["O", 0.1269, 0.809, 0.8597], ["Ti", 0.7434, 0.783, 0.9807], ["O", 0.4812, 0.617, 0.0835], ["O", 0.909, 0.2446, 0.3216], ["O", 0.6301, 0.9102, 0.0172], ["Be", 0.6528, 0.4229, 0.7202], ["O", 0.126, 0.9104, 0.3589], ["Be", 0.2082, 0.2629, 0.6984], ["Be", 0.2304, 0.5255, 0.0445], ["O", 0.7958, 0.4238, 0.4363], ["O", 0.2453, 0.217, 0.9222], ["O", 0.0457, 0.5036, 0.3302], ["Be", 0.3278, 0.5705, 0.8246], ["O", 0.6136, 0.2925, 0.3679], ["Ti", 0.9344, 0.8334, 0.2319], ["Ti", 0.0739, 0.1934, 0.8996], ["Be", 0.1693, 0.6749, 0.8582], ["Be", 0.2904, 0.3562, 0.198], ["Be", 0.377, 0.6916, 0.0343], ["Be", 0.3271, 0.9466, 0.0752], ["O", 0.7799, 0.3876, 0.6907], ["O", 0.7988, 0.8934, 0.6063], ["O", 0.7392, 0.0909, 0.1967], ["Be", 0.1724, 0.1835, 0.4557], ["Be", 0.027, 0.8195, 0.6334], ["Be", 0.3564, 0.6937, 0.4229], ["Be", 0.924, 0.9694, 0.9414], ["Be", 0.5187, 0.6058, 0.2284], ["O", 0.9129, 0.6683, 0.2254], ["Be", 0.9625, 0.226, 0.691], ["Be", 0.6593, 0.4133, 0.4223], ["O", 0.4046, 0.0181, 0.9817], ["O", 0.1533, 0.316, 0.2047], ["O", 0.6962, 0.0259, 0.7759], ["Be", 0.4723, 0.4722, 0.0846], ["O", 0.5129, 0.0494, 0.2937], ["O", 0.7391, 0.6308, 0.0497], ["O", 0.0476, 0.1078, 0.4701], ["O", 0.5839, 0.5152, 0.4852], ["O", 0.6256, 0.4971, 0.8333], ["O", 0.1662, 0.3265, 0.456], ["Be", 0.5108, 0.9299, 0.9412], ["O", 0.515, 0.1522, 0.5471], ["O", 0.5092, 0.8631, 0.8191], ["Be", 0.742, 0.1107, 0.8805], ["O", 0.328, 0.517, 0.559], ["Be", 0.1413, 0.3966, 0.3203], ["Be", 0.0362, 0.0641, 0.6287], ["O", 0.4476, 0.6285, 0.7594], ["Be", 0.4819, 0.3463, 0.3116], ["Be", 0.4645, 0.455, 0.5524], ["O", 0.3354, 0.4208, 0.0731], ["O", 0.6987, 0.0388, 0.4381], ["O", 0.2307, 0.626, 0.7297], ["Be", 0.4934, 0.495, 0.7873], ["O", 0.8287, 0.4419, 0.9428], ["O", 0.4252, 0.3498, 0.4542], ["O", 0.0405, 0.6182, 0.9032], ["O", 0.4089, 0.6548, 0.3029], ["O", 0.2965, 0.1205, 0.4504], ["Be", 0.6418, 0.4004, 0.1613], ["Be", 0.8378, 0.367, 0.3156], ["O", 0.7792, 0.3914, 0.1881], ["Be", 0.7741, 0.6396, 0.1883], ["O", 0.9946, 0.2313, 0.0545], ["O", 0.5967, 0.3992, 0.0288], ["O", 0.7161, 0.2452, 0.8841], ["O", 0.3899, 0.2562, 0.2403], ["Be", 0.9576, 0.2165, 0.4522], ["O", 0.5268, 0.4518, 0.2268], ["O", 0.8071, 0.8655, 0.1383], ["O", 0.2817, 0.6231, 0.9485], ["Be", 0.1049, 0.9302, 0.8078], ["Be", 0.2756, 0.5985, 0.2765], ["Ti", 0.7784, 0.7471, 0.6768], ["O", 0.9496, 0.2764, 0.8233], ["O", 0.8991, 0.1025, 0.6578], ["Be", 0.0211, 0.5, 0.9619], ["O", 0.6974, 0.7322, 0.8305], ["O", 0.9514, 0.7232, 0.712], ["O", 0.9564, 0.3074, 0.5625], ["Ti", 0.3654, 0.1019, 0.2909], ["Be", 0.9734, 0.6437, 0.5822], ["Be", 0.0765, 0.3512, 0.0957], ["Be", 0.5352, 0.8092, 0.5489], ["Be", 0.4254, 0.3058, 0.7604], ["Be", 0.7331, 0.9888, 0.0909], ["O", 0.3647, 0.4292, 0.836], ["O", 0.6487, 0.8064, 0.4348], ["O", 0.519, 0.3946, 0.6752], ["Ti", 0.8998, 0.1517, 0.1765], ["Be", 0.5938, 0.2921, 0.93], ["O", 0.8939, 0.8343, 0.9173], ["Be", 0.1964, 0.5172, 0.6468]]}, "structure_after_r2scan": {"lattice_angstrom": [[10.858, -0.227, -0.028], [-0.227, 11.183, -0.024], [-0.028, -0.024, 11.06]], "sites_fractional": [["O", 0.0625, 0.5333, 0.5563], ["O", 0.1553, 0.3877, 0.6812], ["O", 0.0823, 0.9402, 0.6751], ["Be", 0.5872, 0.0469, 0.5217], ["O", 0.0051, 0.0343, 0.2231], ["O", 0.0865, 0.8398, 0.1419], ["Be", 0.7582, 0.915, 0.4545], ["O", 0.0502, 0.0256, 0.9023], ["O", 0.616, 0.7204, 0.6275], ["Be", 0.5497, 0.7352, 0.7684], ["O", 0.824, 0.0465, 0.9905], ["O", 0.1816, 0.6146, 0.1545], ["O", 0.266, 0.0164, 0.1802], ["Be", 0.0119, 0.9865, 0.3899], ["O", 0.2072, 0.6735, 0.389], ["O", 0.0447, 0.754, 0.5182], ["Be", 0.9952, 0.7406, 0.8609], ["Be", 0.6548, 0.0705, 0.3112], ["Be", 0.0985, 0.579, 0.4275], ["O", 0.3366, 0.2285, 0.6761], ["O", 0.8869, 0.9034, 0.38], ["Be", 0.1384, 0.7894, 0.4236], ["Be", 0.0304, 0.565, 0.2049], ["Be", 0.7915, 0.0151, 0.6808], ["Be", 0.298, 0.4158, 0.4475], ["O", 0.9868, 0.4702, 0.1062], ["O", 0.2782, 0.4598, 0.3115], ["O", 0.3999, 0.7471, 0.5424], ["Be", 0.5722, 0.955, 0.7339], ["Be", 0.3776, 0.1629, 0.5644], ["Be", 0.1901, 0.753, 0.1127], ["O", 0.675, 0.6334, 0.2805], ["Be", 0.2795, 0.3653, 0.9425], ["O", 0.1039, 0.169, 0.7117], ["Be", 0.1395, 0.9534, 0.2188], ["Be", 0.839, 0.3791, 0.5701], ["Ti", 0.6785, 0.6589, 0.4491], ["Be", 0.3574, 0.6492, 0.6396], ["O", 0.5426, 0.9445, 0.6006], ["Be", 0.7052, 0.5033, 0.9543], ["Be", 0.8583, 0.4203, 0.08], ["O", 0.1377, 0.4157, 0.9696], ["O", 0.8223, 0.6496, 0.5421], ["Be", 0.8216, 0.3341, 0.8428], ["O", 0.4773, 0.2357, 0.8765], ["O", 0.3204, 0.8097, 0.0789], ["Be", 0.3774, 0.1484, 0.927], ["Be", 0.0753, 0.3849, 0.5628], ["Be", 0.5304, 0.2646, 0.4696], ["O", 0.1316, 0.8084, 0.8585], ["Ti", 0.7404, 0.7786, 0.9838], ["O", 0.4852, 0.621, 0.0841], ["O", 0.9066, 0.2393, 0.3227], ["O", 0.6253, 0.9013, 0.019], ["Be", 0.6568, 0.4251, 0.7215], ["O", 0.1222, 0.9054, 0.3552], ["Be", 0.207, 0.2667, 0.6966], ["Be", 0.2278, 0.5262, 0.0408], ["O", 0.8019, 0.4199, 0.4408], ["O", 0.2457, 0.2179, 0.9258], ["O", 0.0441, 0.4978, 0.3279], ["Be", 0.3283, 0.5694, 0.8241], ["O", 0.6121, 0.3023, 0.3651], ["Ti", 0.9383, 0.8313, 0.2336], ["Ti", 0.073, 0.1911, 0.9004], ["Be", 0.1699, 0.6747, 0.8575], ["Be", 0.2898, 0.3586, 0.1955], ["Be", 0.3811, 0.6936, 0.0349], ["Be", 0.3309, 0.9473, 0.0743], ["O", 0.7816, 0.3818, 0.6945], ["O", 0.7971, 0.8933, 0.6097], ["O", 0.7395, 0.0805, 0.1966], ["Be", 0.1696, 0.1855, 0.4528], ["Be", 0.0347, 0.818, 0.6378], ["Be", 0.3555, 0.6915, 0.4246], ["Be", 0.925, 0.965, 0.9437], ["Be", 0.5216, 0.6102, 0.2289], ["O", 0.9197, 0.6672, 0.2265], ["Be", 0.962, 0.222, 0.6922], ["Be", 0.6641, 0.4208, 0.4225], ["O", 0.406, 0.0197, 0.9775], ["O", 0.1502, 0.3153, 0.2013], ["O", 0.6918, 0.028, 0.7787], ["Be", 0.4742, 0.4773, 0.0836], ["O", 0.5113, 0.054, 0.2947], ["O", 0.7444, 0.6256, 0.0483], ["O", 0.0452, 0.105, 0.4694], ["O", 0.5864, 0.5181, 0.4844], ["O", 0.6335, 0.5002, 0.8337], ["O", 0.1624, 0.3264, 0.4527], ["Be", 0.5081, 0.9274, 0.9389], ["O", 0.5166, 0.158, 0.5446], ["O", 0.5033, 0.8629, 0.8158], ["Be", 0.7424, 0.1091, 0.8857], ["O", 0.3281, 0.5189, 0.5559], ["Be", 0.1383, 0.3943, 0.3167], ["Be", 0.0358, 0.0614, 0.6348], ["O", 0.4506, 0.6269, 0.7585], ["Be", 0.4806, 0.3529, 0.3119], ["Be", 0.4655, 0.4566, 0.5526], ["O", 0.3341, 0.4248, 0.0719], ["O", 0.7016, 0.043, 0.4395], ["O", 0.2299, 0.6237, 0.7294], ["Be", 0.498, 0.498, 0.7874], ["O", 0.8397, 0.4408, 0.9429], ["O", 0.4231, 0.351, 0.4549], ["O", 0.0381, 0.6178, 0.9051], ["O", 0.4127, 0.6566, 0.3059], ["O", 0.2942, 0.1251, 0.4467], ["Be", 0.6406, 0.4019, 0.1635], ["Be", 0.8397, 0.3623, 0.3192], ["O", 0.7787, 0.3908, 0.1921], ["Be", 0.7793, 0.6371, 0.1878], ["O", 0.9885, 0.2304, 0.0532], ["O", 0.5988, 0.4018, 0.0296], ["O", 0.7177, 0.2416, 0.8966], ["O", 0.3886, 0.2606, 0.2377], ["Be", 0.9512, 0.2077, 0.4537], ["O", 0.5271, 0.4574, 0.2261], ["O", 0.8084, 0.8594, 0.1378], ["O", 0.2838, 0.6243, 0.9469], ["Be", 0.1103, 0.93, 0.8117], ["Be", 0.2768, 0.598, 0.2751], ["Ti", 0.7783, 0.7499, 0.6805], ["O", 0.9478, 0.2702, 0.8239], ["O", 0.8983, 0.0979, 0.6592], ["Be", 0.0068, 0.4972, 0.9575], ["O", 0.6915, 0.7347, 0.8314], ["O", 0.9519, 0.7216, 0.7129], ["O", 0.9531, 0.2987, 0.5635], ["Ti", 0.3644, 0.1074, 0.2888], ["Be", 0.9714, 0.6446, 0.5816], ["Be", 0.0741, 0.3528, 0.0922], ["Be", 0.5333, 0.816, 0.5466], ["Be", 0.4253, 0.3093, 0.7607], ["Be", 0.7327, 0.9803, 0.0914], ["O", 0.3644, 0.4304, 0.8363], ["O", 0.6411, 0.8142, 0.4324], ["O", 0.5199, 0.3994, 0.6755], ["Ti", 0.9031, 0.1461, 0.1775], ["Be", 0.595, 0.2916, 0.935], ["O", 0.8943, 0.8306, 0.9177], ["Be", 0.1928, 0.517, 0.6453]]}, "run_times": ["r²SCAN and HSE06 on the channel's crystal in our DFT code (8 atoms): 44 s on 16 vCPUs (Intel Xeon).", "melt, quench and vibrations of the glass with PET-MAD, 6 runs (143 atoms): 4,485 to 5,767 s each on 4 vCPUs (AMD EPYC).", "r²SCAN relaxation of the glass in our DFT code, 6 runs (143 atoms): 129 to 551 s each on 16 vCPUs (AMD EPYC, Intel Xeon).", "levels of the glass in our DFT code, once with HSE06 and twice with dielectric-dependent PBE0, 6 runs (143 atoms): 207 to 788 s each on 16 vCPUs (AMD EPYC, Intel Xeon).", "melt and quench of the insulator on the channel with PET-MAD, 10 runs (278 atoms): 787 to 2,711 s each on 16 vCPUs (AMD EPYC, Intel Xeon).", "r²SCAN relaxation of the stack in our DFT code, 10 runs (278 atoms): 157 to 443 s each on 16 vCPUs (AMD EPYC, Intel Xeon)."]}